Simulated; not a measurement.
{"formula": "Sr2NbN3", "space_group": "C2/c", "property": "effective masses", "method": {"name": "r²SCAN without spin–orbit coupling or phonons, as the bare bands' conductivity masses, averaged over each edge's carriers at 300 K", "program": "The DFT code and BoltzTraP2 26.3.1", "known_error": "In our tests against HSE06 with spin–orbit coupling, r²SCAN's mean masses were 8% off for the electrons of 12 semiconductors and 13% off for the holes of nine, which were mostly too light."}, "notes": ["A carrier's mass is the harmonic mean over directions.", "The distance to the next band is the least at one k-point, among the states within 0.1 eV of the edge.", "Coordinates of k are in the reciprocal axes of the conventional cell.", "The remaining notes are on the crystal's structure and ground state.", "The gap in r²SCAN is typically 20 to 30% too narrow, by our tests."], "caution": "The crystal's structure or ground state is in some doubt; see the notes after the results.", "values": {"electron_mass_mₑ": 2.1, "electron_masses_by_direction_mₑ": {"at 4° from the normal to the bc plane": 1.1, "along b": 4.0, "at 4° from c": 4.2}, "electron_density_of_states_mass_mₑ": 4.3, "effective_density_of_conduction_states_at_300_K_per_cm3": 2.2e+20, "conduction_bottom_at": "near k = (0.28, 0.99, 0.05)", "distance_to_the_next_conduction_band_eV": 0.0, "hole_mass_mₑ": 2.5, "hole_masses_by_direction_mₑ": {"at 40° from a": 1.4, "at 40° from the normal to the ab plane": 3.9, "along b": 5.3}, "hole_density_of_states_mass_mₑ": 2.8, "effective_density_of_valence_states_at_300_K_per_cm3": 1.2e+20, "valence_top_at": "zone-boundary point k = (0, 1, 0)", "distance_to_the_next_valence_band_eV": 0.06}, "structure": {"cell": {"a": 6.022, "b": 11.235, "c": 12.569, "beta": 92.55}, "sites": [["Sr", "8f", 0.23, 0.1157, 0.4227], ["Sr", "8f", 0.2413, 0.2017, 0.8578], ["Nb", "8f", 0.2333, 0.4986, 0.3368], ["N", "4e", 0, 0.5875, 0.25], ["N", "4e", 0, 0.9977, 0.25], ["N", "8f", 0.1666, 0.338, 0.375], ["N", "8f", 0.2096, 0.0929, 0.0407]], "relaxed_in": "r²SCAN", "starting_structure": "a calculated one from the Materials Project"}, "ground_state": {"method": "r²SCAN", "program": "dft", "energy_above_hull_meV_per_atom": 0, "magnetic_order": "none"}, "notes_on_the_results": {"notes": ["The remaining notes are on the crystal's structure and ground state.", "Learned potentials relaxed some other structures of this formula and put them higher, and DFT didn't calculate them, so one may still be lower."]}, "run_times": {"this_property": ["r²SCAN single point with band energies, 6 runs (24 atoms, 24 k-points): from 12 s (bands at 63 k-points) to 90 s (bands at 320 k-points) on 16 vCPUs, summing to 5.3 min.", "r²SCAN single point with band energies (24 atoms, 24 k-points, bands at 1 k-point): 10 s on 4 vCPUs (AMD EPYC).", "BoltzTraP2, band interpolation and Boltzmann transport (24 atoms, 10 bands, 618 irreducible k-points): 24 s on 4 vCPUs (Intel Xeon).", "Together these used 87 vCPU-minutes."]}}